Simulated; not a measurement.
{"formula": "Ta7Nb2Pd", "space_group": "P-1", "property": "orbital make-up of the electronic states", "method": {"name": "r²SCAN, with Löwdin's projections of the states", "program": "our DFT code", "known_error": "In our tests on 61 crystals, our DFT code and VASP agreed within 0.05 eV on a centre and 1 point on a share nine times in ten, but another choice of orbitals often changes a share by 10 to 60% of itself, and typically moves a centre by 0.1 eV, or by 0.3 for an early metal's d and 0.7 for a metal's p."}, "notes": ["Our DFT code projects the states on free atoms' orbitals, made orthogonal by Löwdin's method, and our own script averages over energy, so counts and shares are approximate.", "A shell's centre is the mean energy of the middle 80% of its filled states, over all its element's atoms, and its marks are the means around their 10% and 90% points. Its count includes its share of the bonds, so a formally empty shell has one too.", "Energies are from the Fermi level, and states are counted down to −12 eV, or −17 for Ta 5d and Nb 4d. A shell may have gaps between its marks, so its centre is a mean and needn't be a level. Weight in a distant band can pull a mark far out, and the centre too.", "Densities of states are of both spins, and are converged to about 5%, except beside narrow peaks and in dips. Those at the Fermi level are averaged over about 0.1 eV, so beside a steep edge they take in its tail.", "The rest of the states lies in shells that aren't named, such as most elements' outer s, or in no orbital, as between the atoms. Most metals' empty p shells aren't projected on, so their neighbours' counts and shares take in part of that weight.", "These states are calculated without spin–orbit coupling, which would split Ta 5d."], "structure": {"cell": {"a": 2.86, "b": 5.451, "c": 11.619, "alpha": 82.58, "beta": 85.37, "gamma": 80.04}, "sites": [["Ta", "1a", 0, 0, 0], ["Ta", "2i", 0.1054, 0.0995, 0.6004], ["Ta", "2i", 0.2026, 0.1965, 0.1973], ["Ta", "2i", 0.3051, 0.2948, 0.8022], ["Nb", "2i", 0.4036, 0.4007, 0.3951], ["Pd", "1e", 0.5, 0.5, 0]], "relaxed_in": "r²SCAN", "starting_structure": "a calculated one from the Alexandria database"}, "values": {"filled_shells": {"Ta 5d": {"electrons_per_atom": 4.0, "centre_eV": -1.87, "lower_mark_eV": -4.1, "upper_mark_eV": -0.4}, "Nb 4d": {"electrons_per_atom": 4.3, "centre_eV": -1.73, "lower_mark_eV": -3.6, "upper_mark_eV": -0.4}, "Pd 4d": {"electrons_per_atom": 9.1, "centre_eV": -3.86, "lower_mark_eV": -5.0, "upper_mark_eV": -2.0}}, "states_at_the_fermi_level_per_eV_per_atom": 0.95, "mean_states_per_eV_per_atom_in_ranges_from_the_fermi_level": {"−1.5 to 0 eV": 1.29, "−0.3 to 0 eV": 1.11, "0 to 0.3 eV": 0.91, "0 to 1.5 eV": 0.67}, "shares_at_the_fermi_level_percent": {"Ta 5d": 65, "Nb 4d": 17, "Pd 4d": 3, "the rest": 14}, "states_at_the_fermi_level_per_eV_per_atom_of_its_element": {"Ta 5d": 0.88, "Nb 4d": 0.82, "Pd 4d": 0.3}}, "ground_state": {"method": "r²SCAN", "program": "our DFT code", "energy_above_hull_meV_per_atom": 50, "magnetic_order": "none"}, "notes_on_the_results": {"notes": ["Within 1.5 eV of the Fermi level the density of states, per eV and atom and averaged over about 0.1 eV, is highest (1.49) at the lower end of that range. Within 1.5 eV of the Fermi level it is lowest (0.44) at the upper end of that range."]}, "run_times": {"this_property": ["Our DFT code, r²SCAN single point with density of states (10 atoms, 273 k-points, 1,794-point k-mesh for the density of states): 68 s on 16 vCPUs (AMD EPYC)."]}}